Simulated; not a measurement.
{"material": "bilayer Nb₃TeCl₇", "family": "bilayers of layered halides, oxides and other crystals", "design": {"layer": "Nb3TeCl7"}, "joint": "bilayer Nb₃TeCl₇", "method": "Two layers in vacuum, at 0 K, with their atoms and lattice relaxed in r²SCAN+rVV10 (PAW, 500 eV, and 700 eV for the lattice). They are also pressed up to 1.2 Å closer and relaxed again, and the lower minimum is kept. Stiffnesses are those between the layers' centres of mass, with each plane of atoms free to move as a whole, and that for shear is the mean of two directions. The parted layers keep the joint's lattice. Where a crystal has two unlike gaps that alternate, only one is calculated. Band gaps are found on a k-mesh, where any spin–orbit shift is r²SCAN's, and any shift to HSE06 is interpolated from a mesh that may be coarser. Energies and forces have no spin–orbit coupling or dipole correction. No other stacking, magnetic order or charge-density wave is sought.", "check_against_measurements": {"summary": "The gap was compared with those of 43 bulk crystals (Crystallography Open Database), 36 of them with halogens outermost. On the 40 that gave a value it was 0.02 Å too wide on average, and 0.11 Å off in a change between two of them, against 1.0 Å for predicting none. Only three had gaps under 2 Å, which came out about 0.16 Å too narrow, and without them the error is 0.09 Å against 0.46. All but one had at most 8 atoms in a layer's cell, as only half of the list does. The comparison leaves out hydroxides, which are unchecked, and five layers with pnictogens outermost that had been compared earlier, one of which was 1.1 Å wider than its bulk crystal. The stiffnesses were compared with 13 crystals' each, nearly all from a bulk crystal's elastic constants or vibrations, which needn't be a bilayer's. A change in the shear stiffness was off by a factor of 2.3, against 2.7 for predicting none, and one in the normal stiffness by a factor of 2.6, which is no better than predicting none. Without that same pnictogen the factors are 1.5 and 1.9. The work of separation is unchecked.", "properties": {"gap between the layers": {"bar": "met", "least_change_taken_as_resolved": "0.35 Å"}}, "failed": {"normal stiffness": "an error in a change of 0.96 in the logarithm, against a bar of 0.25 and 0.88 for predicting no change"}}, "start": "The layers began as they lie in a library's structure of the crystal, in space group 164, which a learned potential had relaxed. Their gap began at 3.54 Å. Once relaxed, they were pressed 1.2 Å closer and relaxed again, which led to the same energy, within 0.002 J/m².", "spins": "The calculation has no spin polarisation, since parallel spins didn't lower the energy of one layer, as it began, by over 5 meV a cell.", "k_mesh": [9, 9], "values": {"normal_stiffness_GPa_per_nm": 54.3, "breathing_mode_per_cm": 34.1, "breathing_mode_share_of_rigid_motion": 1.0, "shear_stiffness_GPa_per_nm": 13.5, "shear_modes_per_cm": [16.9, 17.0], "gap_between_outermost_nuclei_angstrom": 2.937, "nearest_atoms": "Cl–Cl", "nearest_distance_angstrom": 3.56, "work_of_separation_J_per_m2": 0.231, "rigid_pull_angstrom_and_J_per_m2": [[-0.361, 0.0577], [-0.181, 0.0117], [-0.001, 0.0], [0.179, 0.0075], [0.359, 0.0247], [0.539, 0.0458], [0.719, 0.0674], [0.899, 0.0877], [1.079, 0.106]], "one_layer_as_it_lies_in_the_joint": {"method": "HSE06 plus r²SCAN's spin–orbit shift", "band_gap_eV": 1.68}, "bilayer": {"method": "HSE06 plus r²SCAN's spin–orbit shift", "band_gap_eV": 1.65}}, "structure_before_relaxing": {"lattice_angstrom": [[7.0266, 0.0, 0.0], [-3.5133, 6.0852, 0.0], [0.0, 0.0, 25.92]], "symbols": ["Nb", "Cl", "Cl", "Te", "Cl", "Cl", "Nb", "Nb", "Cl", "Cl", "Cl", "Nb", "Cl", "Te", "Nb", "Nb", "Cl", "Cl", "Cl", "Cl", "Cl", "Cl"], "positions_angstrom": [[3.513, 0.332, 9.602], [-1.741, 5.062, 8.335], [1.741, 5.062, 8.335], [3.513, 2.028, 7.468], [1.809, 1.045, 11.191], [5.217, 1.045, 11.191], [2.044, 2.876, 9.602], [4.982, 2.876, 9.602], [0.0, 4.057, 10.934], [0.0, 2.046, 8.335], [3.513, 3.996, 11.191], [0.0, 5.753, 16.318], [1.772, 1.023, 17.585], [0.0, 4.057, 18.452], [-1.469, 3.209, 16.318], [1.469, 3.209, 16.318], [1.704, 5.041, 14.729], [3.513, 2.028, 14.986], [-1.704, 5.041, 14.729], [5.255, 1.023, 17.585], [0.0, 2.089, 14.729], [3.513, 4.039, 17.585]], "layer": [0, 0, 0, 0, 0, 0, 0, 0, 0, 0, 0, 1, 1, 1, 1, 1, 1, 1, 1, 1, 1, 1]}, "structure": {"lattice_angstrom": [[6.8956, 0.0, 0.0], [-3.4478, 5.9717, 0.0], [0.0, 0.0, 25.92]], "symbols": ["Nb", "Cl", "Cl", "Te", "Cl", "Cl", "Nb", "Nb", "Cl", "Cl", "Cl", "Nb", "Cl", "Te", "Nb", "Nb", "Cl", "Cl", "Cl", "Cl", "Cl", "Cl"], "positions_angstrom": [[3.448, 0.321, 9.919], [-1.727, 4.978, 8.64], [1.727, 4.978, 8.64], [3.448, 1.991, 7.787], [1.735, 1.002, 11.492], [5.161, 1.002, 11.492], [2.002, 2.825, 9.919], [4.893, 2.825, 9.919], [0.0, 3.981, 11.292], [0.0, 1.987, 8.64], [3.448, 3.968, 11.492], [0.0, 5.651, 16.002], [1.721, 0.994, 17.281], [0.0, 3.981, 18.134], [-1.446, 3.146, 16.002], [1.446, 3.146, 16.002], [1.713, 4.97, 14.429], [3.448, 1.991, 14.629], [-1.713, 4.97, 14.429], [5.175, 0.994, 17.281], [0.0, 2.003, 14.429], [3.448, 3.984, 17.281]], "layer": [0, 0, 0, 0, 0, 0, 0, 0, 0, 0, 0, 1, 1, 1, 1, 1, 1, 1, 1, 1, 1, 1]}, "run_times": ["r²SCAN+rVV10 single points, 2 runs (11 atoms): 10 to 30 s each on 16 vCPUs (AMD EPYC).", "r²SCAN+rVV10 relaxation of the lattice in the DFT code, 2 runs (22 atoms): 162 to 220 s each on 16 vCPUs (AMD EPYC).", "r²SCAN+rVV10 relaxation, 3 runs (11 to 22 atoms): 16 to 34 s each on 16 vCPUs (AMD EPYC).", "r²SCAN+rVV10 single points, 9 runs (22 atoms): 67 to 415 s each on 16 vCPUs (AMD EPYC, Intel Xeon).", "r²SCAN+rVV10 band edges, 4 runs (11 to 22 atoms): 8 to 21 s each on 16 vCPUs (AMD EPYC).", "r²SCAN spin–orbit band edges (11 atoms): 54 s on 16 vCPUs (AMD EPYC).", "HSE06 band edges, 2 runs (11 to 22 atoms): 41 to 116 s each on 16 vCPUs (AMD EPYC).", "r²SCAN spin–orbit band edges (22 atoms): 42 s on 60 vCPUs (AMD EPYC)."]}